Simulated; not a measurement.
{"formula": "Pr3CBr5", "space_group": "P-1", "property": "Bader charges", "method": {"name": "r²SCAN+rVV10, with Bader's analysis of the density", "program": "our DFT code", "known_error": "In our tests on ten compounds of lanthanides with 4f in the core, our DFT code's charge on the lanthanide was 0.03 to 0.08 e higher than VASP's, and no other element's differed by more."}, "notes": ["Sites are numbered by element in the order of the structure's list, and are given only where an element's atoms differ by 0.05 e or more.", "A Bader charge is not an oxidation state: in a salt it's usually smaller, and in an alloy it also counts how the atoms share the space.", "Our own script averages the atoms' charges, and gives any maximum of the density on a bond between two like atoms of a non-metal or metalloid to those atoms.", "The remaining notes are on the crystal's structure and ground state.", "Pr is calculated as trivalent, with its 4f electrons held in the core, so their moment and levels are left out. Its PAW file is pslibrary's, regenerated with an added f projector that was set by agreement with VASP."], "caution": "The crystal's structure or ground state is in some doubt; see the notes after the results.", "values": {"mean_charges_e": {"Pr": 1.72, "C": -1.45, "Br": -0.74}, "charges_of_unlike_sites_e": {"Pr1": 1.67, "Pr2": 1.66, "Pr3": 1.84, "Br1": -0.75, "Br2": -0.74, "Br3": -0.74, "Br4": -0.71, "Br5": -0.77}, "mean_basin_volumes_Å3": {"Pr": 21.5, "C": 15.6, "Br": 38.9}}, "structure": {"cell": {"a": 7.6, "b": 9.065, "c": 9.129, "alpha": 108.37, "beta": 97.8, "gamma": 106.31}, "sites": [["Pr", "2i", 0.0243, 0.2129, 0.4151], ["Pr", "2i", 0.1121, 0.5416, 0.2637], ["Pr", "2i", 0.4003, 0.6598, 0.7061], ["C", "2i", 0.0932, 0.5347, 0.5464], ["Br", "2i", 0.0963, 0.8746, 0.3184], ["Br", "2i", 0.1668, 0.2202, 0.1296], ["Br", "2i", 0.2639, 0.5858, 0.9709], ["Br", "2i", 0.3623, 0.9829, 0.7865], ["Br", "2i", 0.4534, 0.3156, 0.5879]], "relaxed_in": "r²SCAN+rVV10", "starting_structure": "a calculated one from the Materials Project"}, "ground_state": {"method": "r²SCAN+rVV10", "program": "our DFT code", "energy_above_hull_meV_per_atom": 0, "magnetic_order_without_4f_moments": "none"}, "notes_on_the_results": {"notes": ["The remaining notes are on the crystal's structure and ground state.", "Learned potentials relaxed some other structures of this formula and put them higher, and DFT didn't calculate them, so one may still be lower.", "At its size, the gap in r²SCAN+rVV10 is typically 20 to 40% too narrow, by our tests, and can be under half the real one."]}, "run_times": {"this_property": ["Our DFT code, r²SCAN+rVV10 single point with Bader charges (18 atoms, 80 k-points): 29 s on 16 vCPUs (AMD EPYC)."]}}